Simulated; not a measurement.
{"formula": "ZrTaS4", "space_group": "P2/m", "property": "Bader charges", "method": {"name": "r²SCAN+rVV10, with Bader's analysis of the density", "program": "our DFT code", "known_error": "In our tests on over 100 crystals, our DFT code's and VASP's mean charges of an element differed by 0.01 e in the median, and by about 0.3 e at most, in perchlorates, where our DFT code's match a calculation with all the electrons."}, "notes": ["A Bader charge is not an oxidation state: in a salt it's usually smaller, and in an alloy it also counts how the atoms share the space.", "Our own script averages the atoms' charges, and gives any maximum of the density on a bond between two like atoms of a non-metal or metalloid to those atoms.", "Electrons between the atoms, as in an electride, count as an atom's unless the density has a maximum there.", "The values leave out spin–orbit coupling."], "values": {"mean_charges_e": {"Zr": 2.08, "Ta": 2.05, "S": -1.03}, "mean_basin_volumes_Å3": {"Zr": 12.2, "Ta": 12.3, "S": 25.3}}, "structure": {"cell": {"a": 6.101, "b": 3.494, "c": 5.898, "beta": 90.39}, "sites": [["Zr", "1a", 0, 0, 0], ["Ta", "1e", 0.5, 0.5, 0], ["S", "2m", 0.3439, 0, 0.2508], ["S", "2n", 0.1779, 0.5, 0.7451]], "relaxed_in": "r²SCAN+rVV10", "starting_structure": "a calculated one, made by putting other elements into a structure from the Materials Project or the Crystallography Open Database and relaxing it with the learned potential PET-OMat"}, "ground_state": {"method": "r²SCAN+rVV10", "program": "our DFT code", "energy_above_hull_meV_per_atom": 42, "magnetic_order": "none"}, "run_times": {"this_property": ["Our DFT code, r²SCAN+rVV10 single point with Bader charges (6 atoms, 672 k-points): 13 s on 16 vCPUs (Intel Xeon)."]}}